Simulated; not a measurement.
{"formula": "Na2Ta4O11", "space_group": "R-3c", "property": "phonon spectrum", "method": {"name": "harmonic phonons by finite displacements in r²SCAN", "program": "The DFT code for the forces and phonopy 4.13 for the interpolation, with our own scripts for the force constants and sums", "known_error": "In our tests of r²SCAN on insulators without moments, the highest optical frequency at Γ, without any longitudinal shift, was typically 1.3% from the measured one (91 crystals) and the entropy at 298 K 1.2% (62), with nine in ten within about 6 and 4%, but one soft polar mode was 30% too low."}, "notes": ["The force constants are from frozen waves at 4 distinct wavevectors, on a superlattice that is at least 12 Å across.", "The LO–TO splitting is from Born charges and ε∞ found by perturbation theory with r²SCAN.", "The optical frequencies at Γ are without the shift of the longitudinal modes.", "The sums over the modes are given whether or not the crystal survives to each temperature, and leave out anharmonicity and thermal expansion.", "An instability between the calculated wavevectors could be missed, as could a weak one to a uniform strain.", "The Debye temperature is that of a Debye spectrum with the same mean frequency, and can lie far from the usual one, which rests on the sound waves.", "The dispersion's lines are in the reciprocal axes of the conventional cell, and run from Γ up to the wave that doubles the primitive cell. A point with * is interpolated, which is least sure for the lowest branches, and can make a real mode imaginary. At ζ = 0 the longitudinal modes have their shift for that direction. Only the lowest and the highest modes are listed, and … stands for the rest.", "Wavevectors q are in the reciprocal axes of the conventional cell.", "The values leave out spin–orbit coupling.", "The remaining notes are on the crystal's structure and ground state.", "In a wide-gap oxide of Ti, V, Nb, Ta, Mo or W, the gap in r²SCAN is typically 0 to 15% below the measured edge of absorption, by our tests.", "With spin–orbit coupling a gap in r²SCAN is usually too narrow, so it needn't be nearer the real one than the gap without."], "caution": "The crystal's structure or ground state is in some doubt; see the notes after the results.", "values": {"has_imaginary_modes": false, "highest_frequency_cm-1": 900, "optical_frequencies_at_gamma_cm-1": [58, 58, 65, 65, 100, 100, 106, 111, 111, 112, 112, 121, 124, 124, 132, 138, 148, 148, 150, 150, 153, 158, 158, 161, 169, 173, 173, 179, 179, 180, 180, 197, 202, 202, 205, 208, 229, 229, 240, 248, 251, 251, 253, 272, 272, 309, 310, 310, 319, 320, 320, 329, 329, 334, 334, 334, 347, 367, 387, 387, 390, 398, 398, 409, 418, 418, 431, 431, 461, 466, 473, 501, 501, 505, 505, 510, 513, 517, 540, 540, 563, 563, 632, 633, 637, 637, 648, 648, 683, 683, 691, 691, 831, 882, 885, 885, 886, 886, 893], "highest_longitudinal_frequency_at_gamma_cm-1": 897, "frequencies_at_zone_boundary_cm-1": {"q = (0, 0, 3/2)": [42, 42, 42, 42, 82, 82, 91, 91, 91, 91, 114, 114, 117, 117, 117, 117, 119, 119, 146, 146, 146, 146, 159, 159, 167, 167, 167, 167, 177, 177, 180, 180, 180, 180, 209, 209, 209, 209, 214, 214, 228, 228, 253, 253, 273, 273, 273, 273, 318, 318, 318, 318, 318, 318, 322, 322, 322, 322, 357, 357, 392, 392, 392, 392, 396, 396, 427, 427, 427, 427, 463, 463, 471, 471, 505, 505, 505, 505, 512, 512, 548, 548, 548, 548, 632, 632, 643, 643, 643, 643, 687, 687, 687, 687, 824, 824, 885, 885, 885, 885, 888, 888], "q = (0, 1/2, 1)": [43, 51, 51, 51, 59, 89, 95, 101, 103, 106, 111, 112, 113, 115, 126, 126, 128, 128, 137, 137, 138, 140, 141, 150, 153, 155, 159, 163, 168, 174, 181, 186, 186, 187, 189, 201, 216, 221, 221, 225, 230, 236, 246, 264, 272, 272, 273, 279, 287, 289, 292, 306, 310, 315, 315, 325, 337, 339, 345, 351, 356, 382, 396, 404, 414, 420, 420, 434, 434, 438, 448, 464, 471, 476, 484, 490, 498, 500, 522, 534, 543, 563, 590, 604, 605, 615, 632, 641, 662, 668, 677, 688, 723, 724, 798, 809, 843, 848, 860, 885, 885, 900], "q = (1/2, 0, 1/2)": [48, 48, 80, 80, 86, 86, 89, 89, 95, 95, 111, 111, 112, 112, 124, 124, 127, 127, 134, 134, 143, 143, 145, 145, 156, 156, 167, 167, 170, 170, 184, 184, 198, 198, 203, 203, 212, 212, 226, 226, 232, 232, 256, 256, 270, 270, 279, 279, 289, 289, 299, 299, 312, 312, 318, 318, 339, 339, 352, 352, 365, 365, 398, 398, 414, 414, 423, 423, 448, 448, 450, 450, 470, 470, 492, 492, 503, 503, 531, 531, 552, 552, 589, 589, 613, 613, 635, 635, 666, 666, 683, 683, 723, 723, 804, 804, 844, 844, 871, 871, 896, 896]}, "dispersion_cm-1": {"(ζ, 0, 0)": {"ζ = 0": [0, 0, 0, 58, 58, 65, 72, 100, 100, 106, 111, 111, 112, 114, 121, 124, 124, 132, 138, 148, "…", 882, 885, 886, 886, 893, 897], "ζ = 3/4*": [46, 54, 65, 66, 78, 85, 86, 90, 92, 107, 110, 114, 115, 117, 124, "…", 869, 884, 885, 893, 895], "ζ = 3/2": [43, 50, 51, 51, 59, 89, 95, 101, 103, 106, 111, 112, 113, 115, 126, 126, "…", 848, 860, 885, 885, 900]}, "(ζ, ζ, 0)": {"ζ = 0": [0, 0, 0, 58, 58, 65, 72, 100, 100, 106, 111, 111, 112, 114, 121, 124, 124, 132, 138, 148, "…", 882, 885, 886, 886, 893, 897], "ζ = 1/3*": [46, 48, 49, 53, 55, 71, 73, 97, 97, 104, 107, 109, 112, 114, 121, 121, "…", 832, 869, 869, 893, 893], "ζ = 1/2": [43, 51, 51, 51, 59, 89, 95, 101, 103, 107, 111, 112, 113, 115, 126, 126, "…", 848, 860, 885, 885, 900]}, "(0, 0, ζ)": {"ζ = 0": [0, 0, 0, 58, 58, 65, 65, 100, 100, 106, 111, 112, 112, 117, 121, 124, 124, 138, 148, 148, 150, 150, 153, 158, 158, "…", 831, 882, 885, 885, 886, 886, 893], "ζ = 3/4*": [23, 23, 44, 53, 53, 75, 75, 98, 98, 103, 112, 113, 113, 118, 120, 123, 123, 127, 147, 147, 148, 148, 156, "…", 828, 884, 885, 885, 886, 886, 891], "ζ = 3/2": [42, 42, 42, 42, 82, 82, 91, 91, 91, 91, 114, 114, 117, 117, 117, 117, 119, 119, 146, 146, 146, 146, 159, 159, 167, 167, 167, 167, 177, 177, 180, 180, 180, 180, 209, 209, 209, 209, 214, 214, 228, 228, 253, 253, "…", 643, 643, 643, 643, 687, 687, 687, 687, 824, 824, 885, 885, 885, 885, 888, 888]}}, "density_of_states": {"bin_width_cm-1": 50, "percent_of_modes": [1, 7, 15, 10, 9, 6, 9, 4, 7, 5, 5, 3, 4, 4, 1, 1, 2, 5, 0]}, "mean_frequency_cm-1": 355, "mean_frequency_by_element_cm-1": {"Na": 141, "Ta": 176, "O": 459}, "debye_temperature_of_the_mean_frequency_K": 681, "widest_gap_cm-1": 23, "branch_groups": [{"branches": 94, "range_cm-1": [0, 748], "kinetic_energy_percent": {"O": 62, "Ta": 25, "Na": 13}}, {"branches": 8, "range_cm-1": [771, 900], "kinetic_energy_percent": {"O": 98}}], "zero_point_energy_meV_per_atom": 66.0, "vibrational_free_energy_meV_per_atom": {"50 K": 66, "100 K": 64, "200 K": 53, "298 K": 35, "600 K": -56, "1000 K": -232}, "vibrational_entropy_J_per_K_mol_atoms": {"50 K": 1.7, "100 K": 5.8, "200 K": 14.2, "298 K": 21.1, "600 K": 36.0, "1000 K": 48.1}, "isochoric_heat_capacity_J_per_K_mol_atoms": {"50 K": 3.6, "100 K": 8.7, "200 K": 15.5, "298 K": 19.1, "600 K": 23.0, "1000 K": 24.2}, "isochoric_specific_heat_at_298_K_J_per_g_K": 0.343, "mean_on_site_force_constant_N_per_m": {"Na": 30, "Ta": 487, "O": 242}, "rms_displacement_along_one_axis_at_298_K_Å": {"Na": 0.14, "Ta": 0.065, "O": 0.084}, "rms_displacement_along_one_axis_at_0_K_Å": {"Na": 0.075, "Ta": 0.028, "O": 0.056}, "rms_displacement_by_axis_at_298_K_Å": {"Na": {"c": 0.152, "perpendicular to c": 0.133}, "Ta": {"c": 0.06, "perpendicular to c": 0.067}, "O": {"c": 0.081, "perpendicular to c": 0.085}}}, "structure": {"cell": {"a": 6.212, "c": 36.685}, "sites": [["Na", "12c", 0, 0, 0.1655], ["Ta", "6b", 0, 0, 0], ["Ta", "18e", 0.3633, 0, 0.25], ["O", "12c", 0, 0, 0.0939], ["O", "18e", 0.752, 0, 0.25], ["O", "36f", 0.0319, 0.2775, 0.5307]], "relaxed_in": "r²SCAN", "starting_structure": "a measured one from the Crystallography Open Database"}, "ground_state": {"method": "r²SCAN", "program": "dft", "energy_above_hull_meV_per_atom": 0, "magnetic_order": "none"}, "notes_on_the_results": {"notes": ["The zone's boundary is listed only where a wave doubles the cell. The softest mode there has 81% of its kinetic energy on Ta and 15% on O, and moves the atoms mostly perpendicular to c.", "The remaining notes are on the crystal's structure and ground state.", "The ground state's band edges weren't searched for again with spin–orbit coupling, so its gap with that may be too wide."]}, "run_times": {"this_property": ["r²SCAN single point (34 atoms, 32 k-points): 19 s on 4 vCPUs (AMD EPYC).", "r²SCAN single point, 83 runs: from 12 s (34 atoms, 32 k-points) to 34 s (68 atoms, 16 k-points) on 16 vCPUs (AMD EPYC), summing to 31 min.", "r²SCAN DFPT permittivity and Born charges with their ground state (34 atoms, 32 k-points, further k-points of its own for the field's response): 20 s on 16 vCPUs (AMD EPYC).", "phonopy, phonon spectrum and thermal properties from given force constants (34 atoms): 28 s on 4 vCPUs (Intel Xeon).", "phonopy, phonon density of states from given force constants (34 atoms): 9 s on 4 vCPUs (Intel Xeon).", "phonopy, phonon dispersion from given force constants (34 atoms): 2 s on 4 vCPUs (Intel Xeon).", "Together these used 8.5 vCPU-hours."]}}